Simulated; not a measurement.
{"formula": "PdPt14Sb", "space_group": "Cmmm", "property": "Mössbauer parameters", "of": {"nucleus": "121Sb"}, "method": {"name": "r²SCAN", "program": "dft", "known_error": "In our tests its isomer shifts missed 16 measured ones by 0.5 mm/s on average, and its quadrupole couplings missed 83 measured ones of various elements, three of them Sb's, by 10% in the median."}, "notes": ["The parameters are for atoms at rest. Velocities are for the γ ray of 37.13 keV. The coupling is eQVzz, for the ground level's tabulated quadrupole moment Q of −543 mb (Stone, IAEA, INDC(NDS)-0833, 2021).", "The isomer shift is against InSb, from the density at the nucleus by a straight line that is fitted to the measured shifts of 16 sites. In our tests that line put InSb itself at +0.47 mm/s, and not at zero. How well it ranks similar crystals hasn't been tested.", "Spin–orbit coupling is left out, which can move the gradients at and beside Pt and Sb. In our tests it moved some heavy elements' by next to nothing, and Bi's in Bi₂Se₃ by over half."], "values": {"sites": {"Sb": {"isomer_shift_mm_per_s": 1.11, "quadrupole_coupling_mm_per_s": -2.95, "Vzz_1e21_V_per_m2": 6.72, "asymmetry": 0.51, "Vzz_axis": "along b"}}}, "structure": {"cell": {"a": 5.456, "b": 9.599, "c": 9.623}, "sites": [["Pd", "2a", 0, 0, 0], ["Pt", "2c", 0.5, 0, 0.5], ["Pt", "2d", 0, 0, 0.5], ["Pt", "4e", 0.25, 0.25, 0], ["Pt", "4f", 0.25, 0.25, 0.5], ["Pt", "8n", 0, 0.2472, 0.2515], ["Pt", "8o", 0.2514, 0, 0.251], ["Sb", "2b", 0.5, 0, 0]], "relaxed_in": "r²SCAN", "starting_structure": "a calculated one from the Alexandria database"}, "ground_state": {"method": "r²SCAN", "program": "dft", "energy_above_hull_meV_per_atom": 18, "magnetic_order": "none"}, "notes_on_the_results": {"notes": ["By Löwdin's projections, Sb's valence shell holds 1.60 s and 3.15 p electrons, of which the p orbital along the axis of Vzz holds 1.02 electrons, and the two across it 1.06 each on average. These counts move charge from anions to cations, so they compare only between sites with like neighbours, and to about 0.03 electron. In our tests an imbalance of under 0.2 electron followed the gradient poorly. In a few test crystals an s electron was worth about −19 mm/s of shift, and a p electron +1."]}, "run_times": {"this_property": ["r²SCAN single point with electric field gradients, 2 runs (16 atoms): 20 s (405 k-points) and 30 s (768 k-points) on 16 vCPUs (Intel Xeon).", "r²SCAN single point (16 atoms, 864 k-points): 48 s on 16 vCPUs (Intel Xeon).", "Together these used 26 vCPU-minutes."]}}